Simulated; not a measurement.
{"formula": "Sr2GeTe4", "space_group": "P2_1/m", "property": "spin–orbit splittings at the band edges", "method": {"name": "r²SCAN with spin–orbit coupling", "program": "dft", "known_error": "In our tests on 11 semiconductors with no atom heavier than tellurium, r²SCAN's split-off energies were typically 5% under the measured ones (in Carrier and Wei, arXiv:cond-mat/0403409), while its gaps are usually too narrow, and its spin splittings have had only one test against measurement (Sakano et al., arXiv:1205.3005)."}, "notes": ["The bands, and so the gap, were made self-consistent with spin–orbit coupling, with no atom moved.", "The crystal has an inversion, which with time reversal keeps every level twofold, so no band's spins are split.", "Coordinates of k are in the reciprocal axes of the conventional cell."], "caution": "The crystal's structure or ground state is in some doubt; see the notes after the results.", "values": {"r²SCAN_gap_without_the_coupling_eV": 0.52, "r²SCAN_gap_with_the_coupling_eV": 0.42, "valence_top_at": "Γ", "conduction_bottom_at": "zone-boundary point k = (0.5, 0, 0)", "valence_spin_splitting_meV": 0, "valence_spin_splitting_coefficient_α_eV_Å": 0, "conduction_spin_splitting_meV": 0, "conduction_spin_splitting_coefficient_α_eV_Å": 0}, "structure": {"cell": {"a": 7.56, "b": 7.584, "c": 8.889, "beta": 107.17}, "sites": [["Sr", "2e", 0.2446, 0.25, 0.0644], ["Sr", "2e", 0.235, 0.25, 0.5556], ["Ge", "2e", 0.769, 0.25, 0.1909], ["Te", "2e", 0.5938, 0.25, 0.4004], ["Te", "2e", 0.5863, 0.25, 0.8956], ["Te", "4f", 0, 0.0083, 0.7506]], "relaxed_in": "r²SCAN+rVV10", "starting_structure": "a guess, made by putting other elements into a known structure and scaling its cell"}, "ground_state": {"method": "r²SCAN+rVV10", "program": "dft", "energy_above_hull_meV_per_atom": 73, "magnetic_order": "none"}, "notes_on_the_results": {"notes": ["Without the coupling, neither edge is a threefold level that lies clear of the other bands, so no split-off energy is given.", "The remaining notes are on the crystal's structure and ground state.", "Another structure of this formula, one built by analogy with a form of Sr₂GeSe₄, in space group Ama2, lies 39 meV per atom below the crystal.", "In r²SCAN+rVV10, a gap as narrow as this crystal's is often half the real one, or less."]}, "run_times": {"this_property": ["r²SCAN single point, 2 runs (14 atoms): 13 s (3×3×3 k-mesh) and 26 s (80 k-points) on 4 vCPUs (AMD EPYC).", "r²SCAN single point with band energies, 3 runs (14 atoms, 48 k-points): from 7 s (bands at 27 k-points) to 27 s (bands at 114 k-points) on 16 vCPUs (AMD EPYC), summing to 47 s.", "r²SCAN+SOC single point with band energies (14 atoms, 30 k-points, with a search for the band edges over many further k-points): 25 s on 16 vCPUs (AMD EPYC).", "Together these used 22 vCPU-minutes."]}}